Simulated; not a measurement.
{"formula": "FeSe", "space_group": "P4/nmm", "property": "a calculation that gave no result", "of": {"calculation": "the dielectric response"}, "method": {"name": "the dielectric response, for the crystal as relaxed in r²SCAN+rVV10", "program": "dft"}, "notes": ["The remaining notes are on the crystal's structure and ground state.", "In square sheets of Fe in tetrahedra, r²SCAN gives moments that are too large, and often a gap. Real crystals with such sheets are mostly metals, with smaller moments or, as in FeSe and LiFeAs, no magnetic order.", "r²SCAN+rVV10 can choose the wrong magnetic order, or give one to a crystal that really has none."], "caution": "The crystal's structure or ground state is in some doubt; see the notes after the results.", "structure": {"origin_choice": 2, "cell": {"a": 3.91, "c": 5.496}, "sites": [["Fe", "2a", 0.75, 0.25, 0], ["Se", "2c", 0.25, 0.25, 0.2609]], "relaxed_in": "r²SCAN+rVV10", "starting_structure": "a measured one from the Crystallography Open Database"}, "ground_state": {"method": "r²SCAN+rVV10", "program": "dft", "energy_above_hull_meV_per_atom": 0, "magnetic_order": "antiferromagnetic"}, "notes_on_the_results": {"notes": ["It stopped with an error.", "Perturbation theory here doesn't take r²SCAN+rVV10 with spin, so this calculation relaxes the crystal again and works in PBEsol, with its own U on most open d or f shells.", "The remaining notes are on the crystal's structure and ground state.", "Its volume ends 7% larger than in the measured structure from which it began, which is beyond the usual error.", "Only estimates put some other structures of this formula higher, so one may still be lower. They rest partly on a stored DFT result in the DFT code's r²SCAN, shifted by a fit to the scale of the DFT code's r²SCAN+rVV10, and partly on structures that a learned potential relaxed, and DFT didn't.", "In its magnetic order, a distortion strains the crystal by up to 2.6%, which is averaged out in the structure that is given."]}, "run_times": {"this_calculation": ["PBEsol+U single point, 2 runs (8 atoms, spin-polarised): 10 s (72 k-points) and 25 s (256 k-points) on 4 vCPUs (AMD EPYC).", "PBEsol+U relaxation (8 atoms, 128 k-points, spin-polarised, 10 steps): 1.9 min on 4 vCPUs (AMD EPYC).", "PBEsol+U relaxation (8 atoms, 240 k-points, spin-polarised, 2 steps): 16 s on 16 vCPUs (AMD EPYC).", "PBEsol+U single point with band energies (8 atoms, 240 k-points, bands at 127 k-points, spin-polarised): 16 s on 16 vCPUs (AMD EPYC).", "PBEsol+U single point with band energies (8 atoms, 240 k-points, bands at 14 k-points, spin-polarised): 36 s on 4 vCPUs (Intel Xeon).", "PBEsol+U DFPT Γ-point phonons, permittivity and Born charges with their ground state, stopped by an error (8 atoms, 240 k-points, spin-polarised): 16 min on 16 vCPUs (AMD EPYC).", "Together these used 4.6 vCPU-hours."]}}